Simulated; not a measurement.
{"material": "amorphous SiO₂/largely crystalline HfO₂ with an oxide layer of 50% Sm and 50% Te", "family": "dipole layers between amorphous silica and largely crystalline hafnia", "design": {"dopant": "Sm", "codopant": "Te", "share": 50}, "added_cations_1e14_per_cm2": {"Sm": 3.63, "Te": 3.63}, "method": "Learned potentials made this structure. NEP89 quenched the two films, and PET-MAD relaxed them, and then, with every mass set to 25 u, melted the middle of the stack at 5000 K, held it at 3200 K for 4.5 ps, cooled it to 1400 K in 9 ps and then to 100 K, and relaxed it. r²SCAN in our DFT code at 500 eV (PAW, Γ point, dipole correction) then relaxed it for up to 12 steps, towards 0.12 eV/Å. Atoms tagged 0 stayed where the potentials put them, and those tagged 2 moved as one body. The undoped stacks' and crystalline oxides' values were calculated beforehand in our DFT code, with the same PAW files. A threshold shift is the vacuum step of a blank, which is the same stack with a layer of HfO₂, less this stack's. The learned potential is poor for open 4f shells, so it melted Y in place of Sm, and only the DFT relaxation tells the two apart. There Sm is trivalent, with its 4f electrons held in the core, so their levels are left out of the gap.", "check_against_measurements": "This method missed its check: for six elements, differences between mean shifts were 0.32 V off, where 0.25 was allowed and predicting no change gives 0.44. That supports a large change's direction, and not its size. The other quantities are unchecked. No measured shift was compared for Sm. No measured shift was compared for Te.", "limits": "There is no silicon channel, gate metal or fixed charge, and the layer was put at the interface by hand. The potentials have no explicit long-range electrostatics. PET-MAD's energies favour large dipoles more than r²SCAN's do, so it probably exaggerates differences between layers. The slab's free faces can set its gap. The melt's height is fixed by an assumed volume for each oxide, which the added thickness mostly repeats.", "note": "This is one small glass. Its step scatters from glass to glass by 0.6 to 1.2 V, depending on the layer, so only the mean of many is a prediction. A state's shares are as our DFT code divides it among the atoms, and another division would give other shares.", "caution": "Some of these results are doubtful; see the notes after them.", "zero_of_the_shifts": "The blank only adds HfO₂ to HfO₂, which should shift nothing, yet its vacuum step lies 0.26 ± 0.05 V from that of the stack with no layer, for an unknown cause. So the zero of these shifts is unsure by about that much, and those from the blank were mostly more negative than the measured ones.", "threshold_shift_of_all_cells_V": {"mean": -0.492, "standard_error": 0.078, "cells": 128, "mean_from_the_stack_with_no_layer": -0.228}, "r2SCAN": {"vacuum_step_hafnia_less_silica_eV": -1.536, "slab_gap_eV": 3.267, "highest_filled_state_shares": {"O": 0.89, "Si": 0.03, "Hf": 0.01, "Te": 0.05, "Sm": 0.02}, "lowest_empty_state_shares": {"O": 0.44, "Si": 0.0, "Hf": 0.03, "Te": 0.51, "Sm": 0.01}, "threshold_shift_V": 0.121, "largest_force_left_eV_per_angstrom": 0.046, "dopants": {"Sm": {"effective_coordination_number": 5.6, "oxygen_bond_angstrom": 2.335, "share_of_its_oxygens_on_Si": 0.2, "share_of_its_oxygens_on_Hf": 0.6}, "Te": {"effective_coordination_number": 3.24, "oxygen_bond_angstrom": 1.926, "share_of_its_oxygens_on_Si": 0.17, "share_of_its_oxygens_on_Hf": 0.5}}, "Si_O_Si_bridges": 45, "oxygens_on_one_Si": 6, "O_O_bonds": 0}, "structure_from_the_learned_potentials": {"cell_angstrom": [10.5, 10.5, 30.0], "elements": "O O O O O Si Si O Si Si Si O Si Si O O O Si O Si Si O O Si Si Si O O O O O Si O O O O O O O O Si O O O Si O O O O O O O O Si O O O Si Si O Si Si Si O Si O Si O O O O O Hf O O O Hf O Hf O O O O O O O Hf O O O Hf Hf O O O O Hf O O O O O O Hf Hf O Hf O Hf O O Hf O O Hf Hf O O Hf O Hf O Hf O Hf O Hf O O Hf O Hf O O Hf O O O O O O O Hf Hf Te Sm O O O Sm O O O O Te O Sm O Te O O O O Sm O Te", "tags": "1010110000001111001011010011000100110011101000010101110010110100101101102112222212121122122122212121111111122221112221122112111222121212212112111111111111111111111111", "positions_angstrom": [[9.84, 7.476, 10.951], [6.463, 9.793, 5.41], [8.192, 5.971, 12.383], [7.145, 3.904, 5.791], [5.57, 5.159, 12.474], [9.294, 0.827, 9.176], [5.062, 9.721, 6.248], [4.737, 3.018, 6.334], [2.286, 0.317, 6.328], [1.471, 7.931, 7.597], [6.609, 5.971, 8.684], [3.157, 4.156, 8.065], [2.004, 5.488, 11.991], [9.562, 5.958, 11.472], [1.64, 8.274, 9.208], [2.54, 6.897, 12.558], [5.326, 6.929, 8.309], [5.747, 4.28, 6.526], [1.182, 7.723, 18.951], [3.699, 2.698, 7.524], [10.13, 9.072, 11.305], [2.905, 4.401, 12.781], [3.79, 0.089, 5.692], [4.429, 4.472, 13.418], [8.681, 3.822, 6.359], [6.807, 9.943, 8.678], [9.789, 10.036, 10.019], [3.858, 8.548, 10.805], [4.597, 8.189, 6.139], [6.177, 4.528, 8.077], [0.676, 4.201, 8.703], [3.642, 1.626, 10.121], [8.748, 3.639, 7.979], [8.982, 10.395, 5.471], [0.388, 5.415, 12.279], [6.733, 5.905, 10.256], [1.889, 9.407, 7.04], [8.011, 6.479, 7.963], [9.718, 2.231, 9.898], [7.656, 0.765, 9.107], [2.159, 4.14, 9.349], [4.516, 2.015, 8.743], [4.76, 9.436, 16.955], [9.978, 0.842, 7.688], [9.97, 1.032, 6.072], [5.452, 10.163, 7.788], [8.366, 7.775, 5.648], [2.459, 2.768, 10.17], [2.732, 6.909, 7.345], [2.851, 0.203, 9.885], [0.962, 0.732, 5.464], [6.728, 1.352, 13.431], [4.494, 1.641, 11.49], [2.423, 9.19, 10.322], [9.45, 2.54, 5.712], [2.49, 1.681, 7.202], [6.15, 7.662, 12.114], [7.912, 9.303, 5.989], [5.383, 8.871, 11.276], [6.369, 9.118, 9.988], [9.066, 6.73, 6.703], [6.657, 6.139, 11.838], [4.341, 6.862, 6.999], [4.889, 5.607, 6.094], [5.132, 1.417, 13.051], [9.337, 5.275, 6.021], [9.726, 3.727, 9.252], [5.553, 10.029, 12.357], [0.046, 7.358, 7.033], [2.294, 5.372, 10.395], [9.281, 4.86, 10.31], [7.828, 9.237, 7.623], [9.576, 9.38, 23.05], [6.846, 2.52, 20.133], [9.349, 5.97, 20.882], [0.189, 0.63, 22.77], [6.908, 7.629, 24.141], [5.756, 2.38, 24.58], [4.317, 2.378, 23.06], [2.948, 9.371, 24.522], [3.999, 9.439, 20.911], [0.504, 5.88, 24.586], [7.117, 8.372, 15.413], [5.757, 5.883, 24.58], [9.464, 4.274, 18.909], [4.369, 5.397, 14.771], [6.908, 4.13, 24.146], [2.947, 5.874, 24.534], [4.245, 5.977, 17.202], [0.19, 4.128, 22.773], [9.573, 2.38, 23.052], [2.548, 7.683, 20.527], [2.911, 0.628, 22.575], [5.437, 4.128, 22.764], [2.948, 2.37, 24.539], [6.727, 9.302, 20.57], [9.575, 5.88, 23.049], [1.928, 6.546, 15.565], [0.504, 2.377, 24.59], [1.652, 2.677, 20.075], [3.916, 7.703, 19.084], [6.876, 5.708, 20.121], [2.006, 9.6, 15.602], [3.703, 0.439, 16.052], [0.169, 5.967, 19.139], [3.994, 0.661, 18.962], [7.888, 7.601, 20.373], [5.438, 7.626, 22.754], [4.319, 5.876, 23.059], [2.914, 7.616, 22.574], [8.195, 2.384, 24.518], [5.122, 9.399, 19.153], [9.296, 2.325, 20.87], [4.127, 5.918, 20.901], [1.656, 7.625, 24.159], [1.655, 4.125, 24.166], [8.164, 4.13, 22.561], [4.196, 0.645, 14.201], [5.123, 6.065, 19.116], [8.164, 0.634, 22.561], [6.905, 0.63, 24.143], [1.604, 5.718, 20.503], [2.618, 0.717, 20.444], [8.195, 9.38, 24.51], [5.402, 2.185, 18.54], [4.022, 2.331, 20.993], [7.822, 0.641, 20.402], [2.912, 4.118, 22.582], [0.505, 9.378, 24.587], [4.321, 9.376, 23.052], [1.24, 0.469, 18.946], [1.657, 0.626, 24.161], [6.411, 7.737, 18.512], [0.192, 7.63, 22.765], [8.172, 4.058, 20.444], [5.757, 9.38, 24.573], [8.196, 5.884, 24.513], [9.263, 9.318, 20.914], [8.166, 7.628, 22.558], [1.773, 1.425, 16.482], [9.69, 2.153, 16.478], [5.435, 0.63, 22.758], [2.994, 4.046, 20.494], [0.067, 9.401, 19.3], [7.883, 2.334, 15.793], [7.856, 9.331, 17.242], [9.088, 0.427, 18.904], [10.158, 9.624, 16.988], [7.743, 0.453, 15.735], [5.181, 7.539, 15.784], [6.536, 0.355, 18.63], [1.485, 9.402, 20.835], [1.278, 9.252, 11.519], [9.132, 7.719, 18.79], [0.455, 0.301, 15.71], [1.512, 5.031, 17.82], [10.489, 2.254, 18.656], [4.846, 2.968, 13.659], [2.054, 7.933, 14.139], [3.847, 8.306, 14.325], [4.481, 4.066, 19.021], [7.111, 2.822, 17.437], [9.275, 9.477, 12.596], [7.382, 9.799, 13.624], [4.59, 2.046, 16.76], [2.832, 4.998, 16.33]]}, "structure_after_r2SCAN": {"cell_angstrom": [10.5, 10.5, 30.0], "elements": "O O O O O Si Si O Si Si Si O Si Si O O O Si O Si Si O O Si Si Si O O O O O Si O O O O O O O O Si O O O Si O O O O O O O O Si O O O Si Si O Si Si Si O Si O Si O O O O O Hf O O O Hf O Hf O O O O O O O Hf O O O Hf Hf O O O O Hf O O O O O O Hf Hf O Hf O Hf O O Hf O O Hf Hf O O Hf O Hf O Hf O Hf O Hf O O Hf O Hf O O Hf O O O O O O O Hf Hf Te Sm O O O Sm O O O O Te O Sm O Te O O O O Sm O Te", "tags": "1010110000001111001011010011000100110011101000010101110010110100101101102112222212121122122122212121111111122221112221122112111222121212212112111111111111111111111111", "positions_angstrom": [[9.882, 7.461, 10.931], [6.463, 9.793, 5.41], [8.204, 5.993, 12.379], [7.145, 3.904, 5.791], [5.566, 5.19, 12.404], [9.304, 0.825, 9.177], [5.062, 9.721, 6.248], [4.737, 3.018, 6.334], [2.286, 0.317, 6.328], [1.471, 7.931, 7.597], [6.609, 5.971, 8.684], [3.157, 4.156, 8.065], [1.99, 5.465, 11.951], [9.568, 5.951, 11.454], [1.62, 8.27, 9.2], [2.495, 6.886, 12.493], [5.326, 6.929, 8.309], [5.747, 4.28, 6.526], [1.132, 7.813, 18.69], [3.699, 2.698, 7.524], [10.193, 9.058, 11.263], [2.904, 4.38, 12.725], [3.79, 0.089, 5.692], [4.43, 4.502, 13.347], [8.681, 3.822, 6.359], [6.807, 9.943, 8.678], [9.825, 10.024, 9.993], [3.869, 8.451, 10.709], [4.597, 8.189, 6.139], [6.177, 4.528, 8.077], [0.676, 4.201, 8.703], [3.618, 1.629, 10.092], [8.748, 3.639, 7.979], [8.982, 10.395, 5.471], [0.378, 5.372, 12.26], [6.764, 5.945, 10.248], [1.889, 9.407, 7.04], [8.011, 6.479, 7.963], [9.723, 2.229, 9.902], [7.664, 0.752, 9.134], [2.151, 4.125, 9.331], [4.516, 2.015, 8.743], [4.71, 9.596, 16.761], [9.978, 0.842, 7.688], [9.97, 1.032, 6.072], [5.452, 10.163, 7.788], [8.366, 7.775, 5.648], [2.402, 2.731, 10.121], [2.732, 6.909, 7.345], [2.898, 0.172, 9.881], [0.962, 0.732, 5.464], [6.736, 1.443, 13.165], [4.444, 1.758, 11.456], [2.455, 9.159, 10.288], [9.45, 2.54, 5.712], [2.49, 1.681, 7.202], [6.167, 7.702, 12.106], [7.912, 9.303, 5.989], [5.358, 8.855, 11.21], [6.392, 9.07, 9.959], [9.066, 6.73, 6.703], [6.674, 6.174, 11.822], [4.341, 6.862, 6.999], [4.889, 5.607, 6.094], [5.123, 1.499, 12.956], [9.337, 5.275, 6.021], [9.727, 3.721, 9.248], [5.444, 10.072, 12.213], [0.046, 7.358, 7.033], [2.296, 5.358, 10.365], [9.27, 4.859, 10.297], [7.828, 9.237, 7.623], [9.494, 9.489, 22.802], [6.804, 2.664, 19.852], [9.309, 6.08, 20.636], [0.107, 0.739, 22.523], [6.826, 7.738, 23.893], [5.674, 2.489, 24.333], [4.235, 2.487, 22.813], [2.866, 9.48, 24.275], [3.939, 9.551, 20.675], [0.422, 5.989, 24.338], [7.092, 8.396, 15.219], [5.675, 5.992, 24.333], [9.374, 4.408, 18.638], [4.334, 5.454, 14.662], [6.827, 4.24, 23.898], [2.865, 5.984, 24.286], [4.113, 6.01, 17.07], [0.108, 4.237, 22.526], [9.492, 2.489, 22.805], [2.484, 7.782, 20.274], [2.829, 0.737, 22.328], [5.355, 4.237, 22.517], [2.866, 2.479, 24.292], [6.698, 9.41, 20.304], [9.493, 5.989, 22.801], [1.896, 6.6, 15.452], [0.423, 2.486, 24.342], [1.6, 2.753, 19.848], [3.867, 7.817, 18.85], [6.828, 5.82, 19.914], [1.919, 9.782, 15.342], [3.587, 0.574, 15.926], [0.092, 6.074, 18.914], [3.938, 0.764, 18.719], [7.838, 7.71, 20.137], [5.356, 7.735, 22.507], [4.238, 5.985, 22.812], [2.832, 7.725, 22.327], [8.114, 2.493, 24.27], [5.069, 9.515, 18.942], [9.218, 2.443, 20.651], [4.048, 6.034, 20.67], [1.575, 7.734, 23.912], [1.573, 4.234, 23.918], [8.082, 4.239, 22.314], [4.226, 0.712, 14.116], [5.07, 6.16, 18.93], [8.082, 0.743, 22.313], [6.823, 0.74, 23.896], [1.541, 5.825, 20.262], [2.559, 0.828, 20.197], [8.114, 9.49, 24.263], [5.336, 2.314, 18.298], [3.965, 2.434, 20.749], [7.806, 0.793, 20.142], [2.83, 4.227, 22.334], [0.424, 9.487, 24.34], [4.239, 9.485, 22.804], [1.24, 0.541, 18.669], [1.575, 0.735, 23.914], [6.335, 7.817, 18.276], [0.11, 7.74, 22.518], [8.131, 4.16, 20.196], [5.675, 9.489, 24.326], [8.114, 5.993, 24.265], [9.218, 9.434, 20.664], [8.085, 7.737, 22.311], [1.566, 1.595, 16.233], [9.515, 2.317, 16.039], [5.353, 0.739, 22.511], [2.918, 4.138, 20.25], [0.036, 9.516, 19.054], [7.706, 2.475, 15.423], [7.789, 9.456, 17.054], [9.074, 0.561, 18.649], [10.101, 9.773, 16.678], [7.601, 0.592, 15.482], [5.104, 7.602, 15.627], [6.476, 0.505, 18.432], [1.423, 9.5, 20.587], [1.335, 9.239, 11.498], [9.088, 7.823, 18.558], [0.347, 0.421, 15.374], [1.44, 4.97, 17.649], [10.542, 2.418, 18.177], [4.89, 3.026, 13.644], [1.949, 7.964, 14.005], [3.715, 8.401, 14.144], [4.446, 4.169, 18.837], [6.947, 2.908, 17.09], [9.403, 9.475, 12.582], [7.374, 9.811, 13.436], [4.348, 2.251, 16.587], [2.765, 5.019, 16.167]]}, "notes_on_the_results": {"known_limit": "Where our DFT code holds a lanthanide's 4f shell in the core, it uses pslibrary's PAW files with an added f projector. That projector was set by agreement with VASP, so a repeat in VASP isn't wholly independent. "}, "run_times": ["melt and quench of 2 cells with the learned potential PET-MAD, 64 runs (166 atoms): 2,149 to 7,914 s each on 4 vCPUs (AMD EPYC, Intel Xeon).", "r²SCAN relaxation in our DFT code, 128 runs (166 atoms): 129 to 959 s each on 16 vCPUs (AMD EPYC, Intel Xeon).", "HSE06 single point in our DFT code, 4 runs (166 atoms): 522 to 1,186 s each on 16 vCPUs (AMD EPYC, Intel Xeon)."]}